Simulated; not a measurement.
{"formula": "C5H5AgClN3O3", "space_group": "P2_12_12", "property": "point defect", "of": {"defect": "N vacancy", "site": ["N", "4c", 0.0718, 0.6521, 0.1702]}, "method": {"name": "HSE06 supercell at one k-point, with the atoms held where r²SCAN+rVV10 left them after a search in PBEsol, and corrected for its size", "program": "VASP 6.6.1, with our DFT code for the band gap and the permittivities, and pydefect 0.10.1 for the correction", "known_error": "Seven anion vacancies' levels were 0.5 eV from measured ones on average."}, "notes": ["Only the nearest neighbours are listed, so longer bonds may be left out.", "The remaining notes are on the crystal's structure and ground state.", "r²SCAN+rVV10 puts Cu's and Ag's filled d levels too high, so such a compound's gap is typically 0.6 to 1.1 eV too narrow, and can close."], "caution": "Some of these results are doubtful; see the notes after them.", "values": {"host_band_gap_eV": 3.72, "stable_charges": [1, 0, -1], "transition_levels": [{"charges": "+1/0", "above_valence_band_eV": 0.83, "below_conduction_band_eV": 2.89}, {"charges": "0/-1", "above_valence_band_eV": 2.67, "below_conduction_band_eV": 1.05}]}, "structure": {"cell": {"a": 7.677, "b": 13.062, "c": 8.171}, "sites": [["Ag", "4c", 0.1007, 0.2337, 0.2965], ["C", "4c", 0.085, 0.6528, 0.009], ["C", "4c", 0.1618, 0.5817, 0.2548], ["C", "4c", 0.1869, 0.5847, 0.9178], ["C", "4c", 0.2238, 0.0101, 0.9927], ["C", "4c", 0.2357, 0.0094, 0.8235], ["O", "4c", 0.1268, 0.3969, 0.5315], ["O", "4c", 0.1245, 0.9058, 0.3423], ["O", "4c", 0.1791, 0.7773, 0.5021], ["N", "4c", 0.0718, 0.6521, 0.1702], ["N", "4c", 0.2061, 0.5954, 0.7494], ["N", "4c", 0.2272, 0.86, 0.4376], ["H", "4c", 0.0949, 0.6162, 0.6902], ["H", "4c", 0.1461, 0.5834, 0.3861], ["H", "4c", 0.1465, 0.9537, 0.0575], ["H", "4c", 0.1678, 0.9517, 0.7526], ["H", "4c", 0.2599, 0.5314, 0.698], ["Cl", "4c", 0.0298, 0.2536, 0.9042]], "relaxed_in": "r²SCAN+rVV10", "starting_structure": "a measured one from the Crystallography Open Database"}, "ground_state": {"method": "r²SCAN+rVV10", "program": "our DFT code", "energy_above_hull_meV_per_atom": 459, "magnetic_order": "none"}, "notes_on_the_results": {"notes": ["Charges from +3 to −1 were calculated, in a supercell of 144 atoms whose images lie 11.2 Å apart. There, at one mean-value k-point, away from Γ, VASP relaxed 16 defect structures with PBEsol, and then, with r²SCAN+rVV10, the best at each charge that the defect held. A relaxation stops, often at its first step in the second functional, once it is predicted to gain under 4 meV more in the first or 8 meV in the second, and that gain is counted. One that runs out of steps may have up to 50 meV left. The size correction (after Kumagai and Oba) uses a static permittivity taken as 4.1 to 4.6 by axis. In our DFT code's perturbation theory with r²SCAN a polar vibration is too near zero in frequency to fix the permittivity, and that vibration is taken as real and very soft. Of two sites it is on the one that is lowest at a charge of +3, by 0.89 eV in PBEsol. Its other charges were started only there, and on another site its levels may differ.", "VASP then ran HSE06 on three of the defect's structures and on the perfect cell, with the atoms held. Those are the states that were stable in r²SCAN or might become so, and the hybrid hasn't tested any other charge. The valence-band top is the perfect cell's highest level, moved by r²SCAN's step from its k-point to the true top, and the gap of 3.7 eV is HSE06's by our DFT code.", "As the Fermi level rises through the gap, the defect's charge goes from +1 to 0, then −1. (+1/0) lies 0.83 eV above the valence-band top and 2.89 eV below the conduction-band bottom. (0/−1) lies 2.67 eV above the valence-band top and 1.05 eV below the conduction-band bottom.", "Counting from the valence-band top, the study from r²SCAN+rVV10's energies, in the same gap, has (+1/0) at 0.82 eV; (0/−1) at 2.61 eV.", "At a charge of +1, its 2 nearest C (at first 1.33 Å away) move by 0.2 to 0.4 Å inwards, and two C have formed a bond of 1.35 Å. At a charge of 0, with one unpaired electron and 85% of the atoms' spin on three C and one N, its 2 nearest C (at first 1.33 Å away) move about 0.25 Å inwards, and two C have formed a bond of 1.37 Å. At a charge of −1, one Cl atom nearby moves 1.2 Å towards the site, and then has 1 C at 1.75 Å, and two C have formed a bond of 1.41 Å.", "It didn't settle on every site, so a lower one may have been missed.", "In the study in r²SCAN, the last hole at a charge of +1 is bound hardly more deeply, if at all, than one that traps itself in the perfect crystal, which gains 0.68 eV with its self-interaction avoided. So it may belong or pass to the host, and that charge may not be stable. HSE06 often makes so wide a gap too narrow, by a few tenths of an eV or, in the widest, by over 2 eV, so levels may lie further from one edge or both than is given, and one just inside the true gap may be missed.", "The remaining notes are on the crystal's structure and ground state.", "Its volume ends 5% smaller than in the measured structure from which it began. The calculation leaves out thermal and zero-point expansion."]}, "run_times": {"this_property": ["Our DFT code, r²SCAN single point, 2 runs (72 atoms): 15 s (18 k-points) and 33 s (75 k-points) on 16 vCPUs (AMD EPYC).", "Our DFT code, r²SCAN single point with band energies, 4 runs (72 atoms): from 19 s (18 k-points, bands at 7 k-points) to 28 s (18 k-points, bands at 20 k-points) on 16 vCPUs (AMD EPYC), summing to 1.7 min.", "Our DFT code, HSE06 single point with band energies (72 atoms, 8 k-points, bands at 3 k-points): 4.2 min on 32 vCPUs (AMD EPYC).", "Our DFT code, r²SCAN DFPT Γ-point phonons, permittivity and Born charges with their ground state (72 atoms, 18 k-points, further k-points of its own for the field's response): 9.2 min on 16 vCPUs (AMD EPYC).", "pydefect, finite-size charge corrections, 16 runs: 2 to 4 s each on 4 vCPUs, summing to 47 s.", "Its runs, timed or not, include those on the perfect crystal, and the semilocal search for the defect's structures."]}}